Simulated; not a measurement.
{"formula": "PdAu2Ga3", "space_group": "Pmc2_1", "property": "Bader charges", "method": {"name": "r²SCAN, with Bader's analysis of the density", "program": "our DFT code", "known_error": "In our tests on over 100 crystals, our DFT code's and VASP's mean charges of an element differed by 0.01 e in the median, and by about 0.3 e at most, in perchlorates, where our DFT code's match a calculation with all the electrons."}, "notes": ["Sites are numbered by element in the order of the structure's list, and are given only where an element's atoms differ by 0.05 e or more.", "A Bader charge is not an oxidation state: in a salt it's usually smaller, and in an alloy it also counts how the atoms share the space.", "Our own script averages the atoms' charges, and gives any maximum of the density on a bond between two like atoms of a non-metal or metalloid to those atoms.", "Electrons between the atoms, as in an electride, count as an atom's unless the density has a maximum there.", "The values leave out spin–orbit coupling."], "structure": {"cell": {"a": 3.702, "b": 9.278, "c": 5.856}, "sites": [["Pd", "2a", 0, 0.1058, 0], ["Au", "2a", 0, 0.208, 0.4891], ["Au", "2b", 0.5, 0.4582, 0.507], ["Ga", "2a", 0, 0.3746, 0.8374], ["Ga", "2b", 0.5, 0.0521, 0.6961], ["Ga", "2b", 0.5, 0.2711, 0.1698]], "relaxed_in": "r²SCAN", "starting_structure": "a calculated one from the Alexandria database"}, "values": {"mean_charges_e": {"Pd": -0.57, "Au": -0.6, "Ga": 0.59}, "charges_of_unlike_sites_e": {"Ga1": 0.62, "Ga2": 0.57, "Ga3": 0.57}, "mean_basin_volumes_Å3": {"Pd": 17.9, "Au": 20.9, "Ga": 13.6}}, "ground_state": {"method": "r²SCAN", "program": "our DFT code", "energy_above_hull_meV_per_atom": 30, "magnetic_order": "none"}, "run_times": {"this_property": ["Our DFT code, r²SCAN single point with Bader charges (12 atoms, 432 k-points): 75 s on 4 vCPUs (Intel Xeon)."]}}